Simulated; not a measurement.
{"formula": "Fe3Pa(BO3)4", "space_group": "P1", "property": "electric field gradients and quadrupole couplings", "method": {"name": "r²SCAN+U (U = 2.5 eV on Fe)", "program": "dft", "known_error": "In our tests on 74 crystals, none a known magnet or with a U, 83 quadrupole couplings lay typically 10% from the measured ones, but small ones can be far off, and in four salts with nearly degenerate d orbitals Fe's Mössbauer splittings were mostly 1.6 to 3 times too large."}, "notes": ["The gradients are for atoms at rest. Vzz is the tensor's principal value of largest size. A coupling is the size of eQVzz/h, for the isotope's tabulated quadrupole moment Q (Stone, IAEA, INDC(NDS)-0833, 2021). A site's number counts its element's sites in the structure's order.", "Spin–orbit coupling is left out, which can move the gradients at and beside Pa. In our tests it moved some heavy elements' by next to nothing, and Bi's in Bi₂Se₃ by over half.", "The gradients are those of the magnetic state, whose order, uneven filling of the orbitals or slight distortion can give a site a gradient or an asymmetry that the structure's symmetry forbids. Where it makes a site's atoms differ, the largest is given. An NQR line leaves out the hyperfine field of that order, which would split it.", "The remaining notes are on the crystal's structure and ground state.", "Few compounds of Pa have been made, so a missing competing phase is likelier than usual.", "In our tests on oxides, the gap in r²SCAN with a U missed measured ones by 0.5 eV on average, and was about as often too wide as too narrow.", "With spin–orbit coupling a gap in r²SCAN+U is usually too narrow, so it needn't be nearer the real one than the gap without.", "r²SCAN+U can choose the wrong magnetic order, or give one to a crystal that really has none.", "With a U, an order of the d orbitals can distort a crystal far more than it really does."], "caution": "The crystal's structure or ground state is in some doubt; see the notes after the results.", "structure": {"cell": {"a": 6.081, "b": 6.104, "c": 6.12, "alpha": 98.18, "beta": 104.5, "gamma": 105.97}, "sites": [["Fe", "1a", 0, 0, 0], ["Fe", "1a", 0.0644, 0.4427, 0.4222], ["Fe", "1a", 0.5306, 0.5488, 0.8726], ["Pa", "1a", 0.5621, 0.9636, 0.4623], ["B", "1a", 0.0266, 0.9437, 0.4724], ["B", "1a", 0.0338, 0.4997, 0.9305], ["B", "1a", 0.4818, 0.0428, 0.9265], ["B", "1a", 0.5784, 0.4932, 0.3838], ["O", "1a", 0.0479, 0.3568, 0.083], ["O", "1a", 0.1714, 0.507, 0.7804], ["O", "1a", 0.1867, 0.8297, 0.4437], ["O", "1a", 0.3757, 0.0059, 0.0975], ["O", "1a", 0.4547, 0.5541, 0.5269], ["O", "1a", 0.4771, 0.2077, 0.7945], ["O", "1a", 0.5821, 0.6251, 0.2184], ["O", "1a", 0.6012, 0.8976, 0.8581], ["O", "1a", 0.7003, 0.3399, 0.429], ["O", "1a", 0.8833, 0.633, 0.9301], ["O", "1a", 0.9203, 0.9329, 0.6445], ["O", "1a", 0.9393, 0.0601, 0.3191]], "relaxed_in": "r²SCAN+U (U = 2.5 eV on Fe)", "starting_structure": "a calculated one from the Alexandria database"}, "values": {"sites": {"Fe1": {"Vzz_1e21_V_per_m2": 15.5, "asymmetry": 0.31}, "Fe2": {"Vzz_1e21_V_per_m2": 12.5, "asymmetry": 0.47}, "Fe3": {"Vzz_1e21_V_per_m2": -3.61, "asymmetry": 0.5}, "Pa": {"Vzz_1e21_V_per_m2": null}, "B1": {"Vzz_1e21_V_per_m2": 2.79, "asymmetry": 0.18, "Vzz_axis": "at 88° to its shortest bond (to O)", "isotope": "11B", "quadrupole_coupling_size_MHz": 2.74, "highest_NQR_line_MHz": 1.38}, "B2": {"Vzz_1e21_V_per_m2": 2.8, "asymmetry": 0.05, "Vzz_axis": "at 90° to its shortest bond (to O)", "isotope": "11B", "quadrupole_coupling_size_MHz": 2.75, "highest_NQR_line_MHz": 1.37}, "B3": {"Vzz_1e21_V_per_m2": 2.68, "asymmetry": 0.07, "Vzz_axis": "at 89° to its shortest bond (to O)", "isotope": "11B", "quadrupole_coupling_size_MHz": 2.63, "highest_NQR_line_MHz": 1.32}, "B4": {"Vzz_1e21_V_per_m2": 2.73, "asymmetry": 0.07, "Vzz_axis": "at 88° to its shortest bond (to O)", "isotope": "11B", "quadrupole_coupling_size_MHz": 2.68, "highest_NQR_line_MHz": 1.34}, "O1": {"Vzz_1e21_V_per_m2": -6.69, "asymmetry": 0.4, "isotope": "17O", "quadrupole_coupling_size_MHz": 4.14, "highest_NQR_line_MHz": 1.21}, "O2": {"Vzz_1e21_V_per_m2": -7.34, "asymmetry": 0.5, "isotope": "17O", "quadrupole_coupling_size_MHz": 4.54, "highest_NQR_line_MHz": 1.31}, "O3": {"Vzz_1e21_V_per_m2": -5.94, "asymmetry": 0.67, "isotope": "17O", "quadrupole_coupling_size_MHz": 3.68, "highest_NQR_line_MHz": 1.03}, "O4": {"Vzz_1e21_V_per_m2": -6.18, "asymmetry": 0.69, "isotope": "17O", "quadrupole_coupling_size_MHz": 3.83, "highest_NQR_line_MHz": 1.07}, "O5": {"Vzz_1e21_V_per_m2": -3.43, "asymmetry": 0.69, "isotope": "17O", "quadrupole_coupling_size_MHz": 2.13, "highest_NQR_line_MHz": 0.591}, "O6": {"Vzz_1e21_V_per_m2": -5.86, "asymmetry": 0.66, "isotope": "17O", "quadrupole_coupling_size_MHz": 3.62, "highest_NQR_line_MHz": 1.01}, "O7": {"Vzz_1e21_V_per_m2": -6.89, "asymmetry": 0.46, "isotope": "17O", "quadrupole_coupling_size_MHz": 4.27, "highest_NQR_line_MHz": 1.23}, "O8": {"Vzz_1e21_V_per_m2": 3.29, "asymmetry": 0.45, "isotope": "17O", "quadrupole_coupling_size_MHz": 2.04, "highest_NQR_line_MHz": 0.589}, "O9": {"Vzz_1e21_V_per_m2": -6.46, "asymmetry": 0.65, "isotope": "17O", "quadrupole_coupling_size_MHz": 4.0, "highest_NQR_line_MHz": 1.12}, "O10": {"Vzz_1e21_V_per_m2": -8.24, "asymmetry": 0.54, "isotope": "17O", "quadrupole_coupling_size_MHz": 5.1, "highest_NQR_line_MHz": 1.45}, "O11": {"Vzz_1e21_V_per_m2": -5.27, "asymmetry": 0.45, "isotope": "17O", "quadrupole_coupling_size_MHz": 3.26, "highest_NQR_line_MHz": 0.943}, "O12": {"Vzz_1e21_V_per_m2": -3.12, "asymmetry": 0.32, "isotope": "17O", "quadrupole_coupling_size_MHz": 1.93, "highest_NQR_line_MHz": 0.567}}}, "ground_state": {"method": "r²SCAN+U", "program": "dft", "energy_above_hull_meV_per_atom": 73, "magnetic_order": "ferrimagnetic", "kind_of_order_is_decided_in_this_method": false}, "notes_on_the_results": {"notes": ["In 10²¹ V/m², Vzz comes out as +38.5 (asymmetry 0.31) at Pa. That isn't given as a value, since the f shell may be partly filled, and this calculation can't be relied on for which of its orbitals are filled.", "By Löwdin's projections, B1's p orbital along the axis of Vzz holds 0.51 electrons, and the two across it 0.64 each on average; B2's p orbital along the axis of Vzz holds 0.53 electrons, and the two across it 0.63 each on average; B4's p orbital along the axis of Vzz holds 0.51 electrons, and the two across it 0.64 each on average. These counts move charge from anions to cations, so they compare only between sites with like neighbours, and to about 0.03 electron. In our tests an imbalance of under 0.2 electron followed the gradient poorly.", "The remaining notes are on the crystal's structure and ground state.", "The crystal's relaxation moved far from the starting structure.", "The crystal's relaxation began in space group R32 with 20 atoms in the primitive cell, and didn't keep that symmetry.", "The magnetic order is undecided, since the order that was lowest in rougher runs has no final run on this structure.", "The pattern of the opposed spins is in doubt, since the order that was lowest in rougher runs seems to lack a change of structure by which the ground state gained.", "Against the structure on which the magnetic orders were first compared, the lowest one's relaxation strains the crystal by up to 3.7% and shifts atoms by up to 0.42 Å.", "The electrons with a U may settle in several states, and this is the lowest that a search found in this cell."]}, "run_times": {"this_property": ["r²SCAN+U single point with electric field gradients (20 atoms, 180 k-points, spin-polarised): 2.3 min on 16 vCPUs (Intel Xeon).", "r²SCAN+U single point (20 atoms, 180 k-points, spin-polarised): 2.2 min on 16 vCPUs (Intel Xeon).", "Together these used 72 vCPU-minutes."]}}